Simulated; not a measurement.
{"series": "infrared bands: on AlN(10-10), with one NH₂ on each top Al and one H on each top N: HfL₄ binds at N–H and loses L as HL", "what_changes": "the ligand L", "about": "These values are gathered from the members' own records, and the series may have further members that aren't given here. A pair of members is compared in the methods that have both. The methods disagree on it if two put it in opposite orders, each by more than any stated margin, and it's otherwise too close to tell if one is within that margin. Signs are counted likewise. A percentage is null where the mean size is within the margin. Agreement between methods doesn't show that they're right.", "quantities": [{"quantity": "the harmonic wavenumber of the mean N–H stretch of hydrogen-bonded NH on three A, after the step, in cm⁻¹", "methods_and_checks": ["Plane-wave PAW DFT on slabs in VASP 6.6.1, with each method's force constants at its own minimum, for the atoms around the named group alone. In the quantity's name, M stands for an added group's central atom, A for one of the face's own atoms other than C, N, O or a chalcogen, and Hal for a halogen. A mean is over r²SCAN+rVV10's modes of that motion, by our code's assignment, whatever their phase or intensity, so neither it nor a highest mode need be where a member's band peaks. The other methods' modes are matched to those. Anharmonicity, which these values lack, lowers a stretch of H by about 4%, or more if it's hydrogen-bonded. Against 31 measured bands of groups on semiconductors, r²SCAN+rVV10's wavenumbers (with anharmonicity for stretches of H, and otherwise harmonic) are a median 0.6% off, or 12 cm⁻¹, with 12 too high. 30 are within 6%, and the worst is 7% off. Of 23 differences of 20 cm⁻¹ or more between like bands, 23 have the right sign, and their median error is 30%. That passed our marks, which were a median of 2.5%, nine in ten within 6%, four signs in five, and differences to 50%."], "members": [{"member": "Cl", "note": "Here it's the mean N–H stretch of hydrogen-bonded NH on three Al. Its own record lists a doubt.", "r²SCAN+rVV10": 3132.0, "rev-vdW-DF2": 2993.0, "PBEsol": 2927.0, "HSE06-D3(BJ)": 3201.0}, {"member": "NEtMe", "note": "Here it's the mean N–H stretch of hydrogen-bonded NH on three Al. Its own record lists a doubt.", "r²SCAN+rVV10": 3197.0, "rev-vdW-DF2": 3063.0, "PBEsol": 3039.0}], "agreement": {"margin": 10.0, "all methods": {"on_each_member's_sign": {"agree": 2, "disagree": 0}, "on_each_pair's_order": {"agree": 1, "disagree": 0}}, "rev-vdW-DF2 against r²SCAN+rVV10": {"on_each_member's_sign": {"agree": 2, "disagree": 0}, "on_each_pair's_order": {"agree": 1, "disagree": 0}, "mean_difference": -136.0, "mean_absolute_difference_as_percent_of_the_mean_size": 4.3, "mean_absolute_difference_in_changes_between_members_as_percent_of_their_mean_size": 7.7}, "PBEsol against r²SCAN+rVV10": {"on_each_member's_sign": {"agree": 2, "disagree": 0}, "on_each_pair's_order": {"agree": 1, "disagree": 0}, "mean_difference": -182.0, "mean_absolute_difference_as_percent_of_the_mean_size": 5.7, "mean_absolute_difference_in_changes_between_members_as_percent_of_their_mean_size": 72.3}}}, {"quantity": "the harmonic wavenumber of the mean scissor of NH₂ on A and M, after the step, in cm⁻¹", "methods_and_checks": ["Plane-wave PAW DFT on slabs in VASP 6.6.1, with each method's force constants at its own minimum, for the atoms around the named group alone. In the quantity's name, M stands for an added group's central atom, A for one of the face's own atoms other than C, N, O or a chalcogen, and Hal for a halogen. A mean is over r²SCAN+rVV10's modes of that motion, by our code's assignment, whatever their phase or intensity, so neither it nor a highest mode need be where a member's band peaks. The other methods' modes are matched to those. Anharmonicity, which these values lack, lowers a stretch of H by about 4%, or more if it's hydrogen-bonded. Against 31 measured bands of groups on semiconductors, r²SCAN+rVV10's wavenumbers (with anharmonicity for stretches of H, and otherwise harmonic) are a median 0.6% off, or 12 cm⁻¹, with 12 too high. 30 are within 6%, and the worst is 7% off. Of 23 differences of 20 cm⁻¹ or more between like bands, 23 have the right sign, and their median error is 30%. That passed our marks, which were a median of 2.5%, nine in ten within 6%, four signs in five, and differences to 50%."], "members": [{"member": "Cl", "note": "Here it's the mean scissor of NH₂ on Al and Hf. Its own record lists a doubt.", "r²SCAN+rVV10": 1560.0, "rev-vdW-DF2": 1519.0, "PBEsol": 1487.0, "HSE06-D3(BJ)": 1569.0}, {"member": "NEtMe", "note": "Here it's the mean scissor of NH₂ on Al and Hf. Its own record lists a doubt.", "r²SCAN+rVV10": 1579.0, "rev-vdW-DF2": 1540.0, "PBEsol": 1512.0}, {"member": "NMe₂", "note": "Here it's the mean scissor of NH₂ on Al and Hf. Its own record lists a doubt.", "r²SCAN+rVV10": 1576.0, "rev-vdW-DF2": 1540.0, "PBEsol": 1517.0}], "agreement": {"margin": 10.0, "all methods": {"on_each_member's_sign": {"agree": 3, "disagree": 0}, "on_each_pair's_order": {"agree": 2, "disagree": 0, "too_close_to_tell": 1}}, "rev-vdW-DF2 against r²SCAN+rVV10": {"on_each_member's_sign": {"agree": 3, "disagree": 0}, "on_each_pair's_order": {"agree": 2, "disagree": 0, "too_close_to_tell": 1}, "mean_difference": -38.7, "mean_absolute_difference_as_percent_of_the_mean_size": 2.5, "mean_absolute_difference_in_changes_between_members_as_percent_of_their_mean_size": 26.3}, "PBEsol against r²SCAN+rVV10": {"on_each_member's_sign": {"agree": 3, "disagree": 0}, "on_each_pair's_order": {"agree": 2, "disagree": 0, "too_close_to_tell": 1}, "mean_difference": -66.3, "mean_absolute_difference_as_percent_of_the_mean_size": 4.2, "mean_absolute_difference_in_changes_between_members_as_percent_of_their_mean_size": 73.7}}}, {"quantity": "the harmonic wavenumber of the highest heavy-atom stretch of NH₂ on A and M, after the step, in cm⁻¹", "methods_and_checks": ["Plane-wave PAW DFT on slabs in VASP 6.6.1, with each method's force constants at its own minimum, for the atoms around the named group alone. In the quantity's name, M stands for an added group's central atom, A for one of the face's own atoms other than C, N, O or a chalcogen, and Hal for a halogen. A mean is over r²SCAN+rVV10's modes of that motion, by our code's assignment, whatever their phase or intensity, so neither it nor a highest mode need be where a member's band peaks. The other methods' modes are matched to those. Anharmonicity, which these values lack, lowers a stretch of H by about 4%, or more if it's hydrogen-bonded. Against 31 measured bands of groups on semiconductors, r²SCAN+rVV10's wavenumbers (with anharmonicity for stretches of H, and otherwise harmonic) are a median 0.6% off, or 12 cm⁻¹, with 12 too high. 30 are within 6%, and the worst is 7% off. Of 23 differences of 20 cm⁻¹ or more between like bands, 23 have the right sign, and their median error is 30%. That passed our marks, which were a median of 2.5%, nine in ten within 6%, four signs in five, and differences to 50%."], "members": [{"member": "Cl", "note": "Here it's the highest heavy-atom stretch of NH₂ on Al and Hf. Its own record lists a doubt.", "r²SCAN+rVV10": 628.0, "rev-vdW-DF2": 607.0, "PBEsol": 605.0, "HSE06-D3(BJ)": 630.0}, {"member": "NEtMe", "note": "Here it's the highest heavy-atom stretch of NH₂ on Al and Hf. Its own record lists a doubt.", "r²SCAN+rVV10": 675.0, "rev-vdW-DF2": 654.0, "PBEsol": 654.0}, {"member": "NMe₂", "note": "Here it's the highest heavy-atom stretch of NH₂ on Al and Hf. Its own record lists a doubt.", "r²SCAN+rVV10": 690.0, "rev-vdW-DF2": 666.0, "PBEsol": 665.0}], "agreement": {"margin": 10.0, "all methods": {"on_each_member's_sign": {"agree": 3, "disagree": 0}, "on_each_pair's_order": {"agree": 3, "disagree": 0}}, "rev-vdW-DF2 against r²SCAN+rVV10": {"on_each_member's_sign": {"agree": 3, "disagree": 0}, "on_each_pair's_order": {"agree": 3, "disagree": 0}, "mean_difference": -22.0, "mean_absolute_difference_as_percent_of_the_mean_size": 3.3, "mean_absolute_difference_in_changes_between_members_as_percent_of_their_mean_size": 4.8}, "PBEsol against r²SCAN+rVV10": {"on_each_member's_sign": {"agree": 3, "disagree": 0}, "on_each_pair's_order": {"agree": 3, "disagree": 0}, "mean_difference": -23.0, "mean_absolute_difference_as_percent_of_the_mean_size": 3.5, "mean_absolute_difference_in_changes_between_members_as_percent_of_their_mean_size": 6.5}}}, {"quantity": "the harmonic wavenumber of the mean N–H stretch of weakly hydrogen-bonded NH₂ on A and M, after the step, in cm⁻¹", "methods_and_checks": ["Plane-wave PAW DFT on slabs in VASP 6.6.1, with each method's force constants at its own minimum, for the atoms around the named group alone. In the quantity's name, M stands for an added group's central atom, A for one of the face's own atoms other than C, N, O or a chalcogen, and Hal for a halogen. A mean is over r²SCAN+rVV10's modes of that motion, by our code's assignment, whatever their phase or intensity, so neither it nor a highest mode need be where a member's band peaks. The other methods' modes are matched to those. Anharmonicity, which these values lack, lowers a stretch of H by about 4%, or more if it's hydrogen-bonded. Against 31 measured bands of groups on semiconductors, r²SCAN+rVV10's wavenumbers (with anharmonicity for stretches of H, and otherwise harmonic) are a median 0.6% off, or 12 cm⁻¹, with 12 too high. 30 are within 6%, and the worst is 7% off. Of 23 differences of 20 cm⁻¹ or more between like bands, 23 have the right sign, and their median error is 30%. That passed our marks, which were a median of 2.5%, nine in ten within 6%, four signs in five, and differences to 50%."], "members": [{"member": "NEtMe", "note": "Here it's the mean N–H stretch of weakly hydrogen-bonded NH₂ on Al and Hf. Its own record lists a doubt.", "r²SCAN+rVV10": 3395.0, "rev-vdW-DF2": 3290.0, "PBEsol": 3296.0}, {"member": "NMe₂", "note": "Here it's the mean N–H stretch of weakly hydrogen-bonded NH₂ on Al and Hf. Its own record lists a doubt.", "r²SCAN+rVV10": 3409.0, "rev-vdW-DF2": 3287.0, "PBEsol": 3287.0}], "agreement": {"margin": 10.0, "all methods": {"on_each_member's_sign": {"agree": 2, "disagree": 0}, "on_each_pair's_order": {"agree": 0, "disagree": 0, "too_close_to_tell": 1}}, "rev-vdW-DF2 against r²SCAN+rVV10": {"on_each_member's_sign": {"agree": 2, "disagree": 0}, "on_each_pair's_order": {"agree": 0, "disagree": 0, "too_close_to_tell": 1}, "mean_difference": -114.0, "mean_absolute_difference_as_percent_of_the_mean_size": 3.3, "mean_absolute_difference_in_changes_between_members_as_percent_of_their_mean_size": 121.4}, "PBEsol against r²SCAN+rVV10": {"on_each_member's_sign": {"agree": 2, "disagree": 0}, "on_each_pair's_order": {"agree": 0, "disagree": 0, "too_close_to_tell": 1}, "mean_difference": -110.0, "mean_absolute_difference_as_percent_of_the_mean_size": 3.2, "mean_absolute_difference_in_changes_between_members_as_percent_of_their_mean_size": 164.3}}}, {"quantity": "the harmonic wavenumber of the mean N–H stretch of weakly hydrogen-bonded NH on A and M, after the step, in cm⁻¹", "methods_and_checks": ["Plane-wave PAW DFT on slabs in VASP 6.6.1, with each method's force constants at its own minimum, for the atoms around the named group alone. In the quantity's name, M stands for an added group's central atom, A for one of the face's own atoms other than C, N, O or a chalcogen, and Hal for a halogen. A mean is over r²SCAN+rVV10's modes of that motion, by our code's assignment, whatever their phase or intensity, so neither it nor a highest mode need be where a member's band peaks. The other methods' modes are matched to those. Anharmonicity, which these values lack, lowers a stretch of H by about 4%, or more if it's hydrogen-bonded. Against 31 measured bands of groups on semiconductors, r²SCAN+rVV10's wavenumbers (with anharmonicity for stretches of H, and otherwise harmonic) are a median 0.6% off, or 12 cm⁻¹, with 12 too high. 30 are within 6%, and the worst is 7% off. Of 23 differences of 20 cm⁻¹ or more between like bands, 23 have the right sign, and their median error is 30%. That passed our marks, which were a median of 2.5%, nine in ten within 6%, four signs in five, and differences to 50%."], "members": [{"member": "NEtMe", "note": "Here it's the mean N–H stretch of weakly hydrogen-bonded NH on Al and Hf. Its own record lists a doubt.", "r²SCAN+rVV10": 3401.0, "rev-vdW-DF2": 3294.0, "PBEsol": 3295.0}, {"member": "NMe₂", "note": "Here it's the mean N–H stretch of weakly hydrogen-bonded NH on Al and Hf. Its own record lists a doubt.", "r²SCAN+rVV10": 3401.0, "rev-vdW-DF2": 3294.0, "PBEsol": 3305.0}], "agreement": {"margin": 10.0, "all methods": {"on_each_member's_sign": {"agree": 2, "disagree": 0}, "on_each_pair's_order": {"agree": 0, "disagree": 0, "too_close_to_tell": 1}}, "rev-vdW-DF2 against r²SCAN+rVV10": {"on_each_member's_sign": {"agree": 2, "disagree": 0}, "on_each_pair's_order": {"agree": 0, "disagree": 0, "too_close_to_tell": 1}, "mean_difference": -107.0, "mean_absolute_difference_as_percent_of_the_mean_size": 3.1, "mean_absolute_difference_in_changes_between_members_as_percent_of_their_mean_size": null}, "PBEsol against r²SCAN+rVV10": {"on_each_member's_sign": {"agree": 2, "disagree": 0}, "on_each_pair's_order": {"agree": 0, "disagree": 0, "too_close_to_tell": 1}, "mean_difference": -101.0, "mean_absolute_difference_as_percent_of_the_mean_size": 3.0, "mean_absolute_difference_in_changes_between_members_as_percent_of_their_mean_size": null}}}, {"quantity": "the harmonic wavenumber of the highest heavy-atom stretch of NH₂ on A, after the step, in cm⁻¹", "methods_and_checks": ["Plane-wave PAW DFT on slabs in VASP 6.6.1, with each method's force constants at its own minimum, for the atoms around the named group alone. In the quantity's name, M stands for an added group's central atom, A for one of the face's own atoms other than C, N, O or a chalcogen, and Hal for a halogen. A mean is over r²SCAN+rVV10's modes of that motion, by our code's assignment, whatever their phase or intensity, so neither it nor a highest mode need be where a member's band peaks. The other methods' modes are matched to those. Anharmonicity, which these values lack, lowers a stretch of H by about 4%, or more if it's hydrogen-bonded. Against 31 measured bands of groups on semiconductors, r²SCAN+rVV10's wavenumbers (with anharmonicity for stretches of H, and otherwise harmonic) are a median 0.6% off, or 12 cm⁻¹, with 12 too high. 30 are within 6%, and the worst is 7% off. Of 23 differences of 20 cm⁻¹ or more between like bands, 23 have the right sign, and their median error is 30%. That passed our marks, which were a median of 2.5%, nine in ten within 6%, four signs in five, and differences to 50%."], "members": [{"member": "NEtMe", "note": "Here it's the highest heavy-atom stretch of NH₂ on Al. Its own record lists a doubt.", "r²SCAN+rVV10": 726.0, "rev-vdW-DF2": 702.0, "PBEsol": 700.0}, {"member": "NMe₂", "note": "Here it's the highest heavy-atom stretch of NH₂ on Al. Its own record lists a doubt.", "r²SCAN+rVV10": 743.0, "rev-vdW-DF2": 718.0, "PBEsol": 716.0}], "agreement": {"margin": 10.0, "all methods": {"on_each_member's_sign": {"agree": 2, "disagree": 0}, "on_each_pair's_order": {"agree": 1, "disagree": 0}}, "rev-vdW-DF2 against r²SCAN+rVV10": {"on_each_member's_sign": {"agree": 2, "disagree": 0}, "on_each_pair's_order": {"agree": 1, "disagree": 0}, "mean_difference": -24.5, "mean_absolute_difference_as_percent_of_the_mean_size": 3.3, "mean_absolute_difference_in_changes_between_members_as_percent_of_their_mean_size": 5.9}, "PBEsol against r²SCAN+rVV10": {"on_each_member's_sign": {"agree": 2, "disagree": 0}, "on_each_pair's_order": {"agree": 1, "disagree": 0}, "mean_difference": -26.5, "mean_absolute_difference_as_percent_of_the_mean_size": 3.6, "mean_absolute_difference_in_changes_between_members_as_percent_of_their_mean_size": 5.9}}}, {"quantity": "the harmonic wavenumber of the mean umbrella of CH₃ on N, after the step, in cm⁻¹", "methods_and_checks": ["Plane-wave PAW DFT on slabs in VASP 6.6.1, with each method's force constants at its own minimum, for the atoms around the named group alone. In the quantity's name, M stands for an added group's central atom, A for one of the face's own atoms other than C, N, O or a chalcogen, and Hal for a halogen. A mean is over r²SCAN+rVV10's modes of that motion, by our code's assignment, whatever their phase or intensity, so neither it nor a highest mode need be where a member's band peaks. The other methods' modes are matched to those. Anharmonicity, which these values lack, lowers a stretch of H by about 4%, or more if it's hydrogen-bonded. Against 31 measured bands of groups on semiconductors, r²SCAN+rVV10's wavenumbers (with anharmonicity for stretches of H, and otherwise harmonic) are a median 0.6% off, or 12 cm⁻¹, with 12 too high. 30 are within 6%, and the worst is 7% off. Of 23 differences of 20 cm⁻¹ or more between like bands, 23 have the right sign, and their median error is 30%. That passed our marks, which were a median of 2.5%, nine in ten within 6%, four signs in five, and differences to 50%."], "members": [{"member": "NEtMe", "note": "Its own record lists a doubt.", "r²SCAN+rVV10": 1430.0, "rev-vdW-DF2": 1390.0, "PBEsol": 1364.0}, {"member": "NMe₂", "note": "Its own record lists a doubt.", "r²SCAN+rVV10": 1431.0, "rev-vdW-DF2": 1392.0, "PBEsol": 1366.0}], "agreement": {"margin": 10.0, "all methods": {"on_each_member's_sign": {"agree": 2, "disagree": 0}, "on_each_pair's_order": {"agree": 0, "disagree": 0, "too_close_to_tell": 1}}, "rev-vdW-DF2 against r²SCAN+rVV10": {"on_each_member's_sign": {"agree": 2, "disagree": 0}, "on_each_pair's_order": {"agree": 0, "disagree": 0, "too_close_to_tell": 1}, "mean_difference": -39.5, "mean_absolute_difference_as_percent_of_the_mean_size": 2.8, "mean_absolute_difference_in_changes_between_members_as_percent_of_their_mean_size": null}, "PBEsol against r²SCAN+rVV10": {"on_each_member's_sign": {"agree": 2, "disagree": 0}, "on_each_pair's_order": {"agree": 0, "disagree": 0, "too_close_to_tell": 1}, "mean_difference": -65.5, "mean_absolute_difference_as_percent_of_the_mean_size": 4.6, "mean_absolute_difference_in_changes_between_members_as_percent_of_their_mean_size": null}}}]}